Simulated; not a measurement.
{"formula": "C8H7N3O", "space_group": "P2_1/c", "property": "electric field gradients and quadrupole couplings", "method": {"name": "r²SCAN+rVV10", "program": "dft", "known_error": "In our tests on 74 crystals, 83 quadrupole couplings of various elements lay typically 10% from the measured ones, and within 25% four times in five, though small ones can be far off."}, "notes": ["The gradients are for atoms at rest. Vzz is the tensor's principal value of largest size. A coupling is the size of eQVzz/h, for the isotope's tabulated quadrupole moment Q (Stone, IAEA, INDC(NDS)-0833, 2021). A site's number counts its element's sites in the structure's order.", "Our tests had no ²H, and no ¹⁴N in a molecule. Where water or a CH₃, NH₃ or NH₄ group turns, a measured coupling is an average, and can be far smaller.", "The remaining notes are on the crystal's structure and ground state.", "In a crystal of molecules, the gap in r²SCAN+rVV10 was typically 35 to 45% narrower than by G₀W₀ in our tests."], "caution": "Some of these results are doubtful; see the notes after them.", "values": {"sites": {"C1": {"Vzz_1e21_V_per_m2": 2.78, "asymmetry": 0.23}, "C2": {"Vzz_1e21_V_per_m2": -2.25, "asymmetry": 0.54}, "C3": {"Vzz_1e21_V_per_m2": 1.92, "asymmetry": 0.16}, "C4": {"Vzz_1e21_V_per_m2": -2.74, "asymmetry": 0.87}, "C5": {"Vzz_1e21_V_per_m2": -2.39, "asymmetry": 0.15}, "C6": {"Vzz_1e21_V_per_m2": -3.43, "asymmetry": 0.15}, "C7": {"Vzz_1e21_V_per_m2": 2.51, "asymmetry": 0.28}, "C8": {"Vzz_1e21_V_per_m2": 2.34, "asymmetry": 0.11}, "H1": {"Vzz_1e21_V_per_m2": 2.88, "asymmetry": 0.08, "isotope": "2H", "quadrupole_coupling_size_MHz": 0.199, "highest_NQR_line_MHz": 0.153}, "H2": {"Vzz_1e21_V_per_m2": 2.82, "asymmetry": 0.05, "isotope": "2H", "quadrupole_coupling_size_MHz": 0.195, "highest_NQR_line_MHz": 0.149}, "H3": {"Vzz_1e21_V_per_m2": 2.76, "asymmetry": 0.1, "isotope": "2H", "quadrupole_coupling_size_MHz": 0.19, "highest_NQR_line_MHz": 0.148}, "H4": {"Vzz_1e21_V_per_m2": 2.27, "asymmetry": 0.2, "isotope": "2H", "quadrupole_coupling_size_MHz": 0.157, "highest_NQR_line_MHz": 0.126}, "H5": {"Vzz_1e21_V_per_m2": 2.87, "asymmetry": 0.06, "isotope": "2H", "quadrupole_coupling_size_MHz": 0.198, "highest_NQR_line_MHz": 0.152}, "H6": {"Vzz_1e21_V_per_m2": 2.71, "asymmetry": 0.1, "isotope": "2H", "quadrupole_coupling_size_MHz": 0.187, "highest_NQR_line_MHz": 0.145}, "H7": {"Vzz_1e21_V_per_m2": 2.84, "asymmetry": 0.07, "isotope": "2H", "quadrupole_coupling_size_MHz": 0.197, "highest_NQR_line_MHz": 0.151}, "O": {"Vzz_1e21_V_per_m2": 14.3, "asymmetry": 0.52, "isotope": "17O", "quadrupole_coupling_size_MHz": 8.85, "highest_NQR_line_MHz": 2.53}, "N1": {"Vzz_1e21_V_per_m2": -8.87, "asymmetry": 0.87, "Vzz_axis": "at 33° to its shortest bond (to C)", "isotope": "14N", "quadrupole_coupling_size_MHz": 4.38, "highest_NQR_line_MHz": 4.24}, "N2": {"Vzz_1e21_V_per_m2": -5.63, "asymmetry": 0.66, "Vzz_axis": "at 89° to its shortest bond (to C)", "isotope": "14N", "quadrupole_coupling_size_MHz": 2.78, "highest_NQR_line_MHz": 2.55}, "N3": {"Vzz_1e21_V_per_m2": -6.64, "asymmetry": 0.21, "Vzz_axis": "at 52° to its shortest bond (to C)", "isotope": "14N", "quadrupole_coupling_size_MHz": 3.28, "highest_NQR_line_MHz": 2.63}}}, "structure": {"cell": {"a": 5.637, "b": 6.907, "c": 18.557, "beta": 102.61}, "sites": [["C", "4e", 0.0288, 0.1999, 0.1812], ["C", "4e", 0.0829, 0.7201, 0.0435], ["C", "4e", 0.0948, 0.1626, 0.2565], ["C", "4e", 0.1868, 0.1526, 0.136], ["C", "4e", 0.2791, 0.2458, 0.016], ["C", "4e", 0.3206, 0.0791, 0.2866], ["C", "4e", 0.4082, 0.0627, 0.1651], ["C", "4e", 0.4742, 0.0272, 0.2401], ["H", "4e", 0.0264, 0.7039, 0.2081], ["H", "4e", 0.1423, 0.7303, 0.8423], ["H", "4e", 0.2383, 0.6867, 0.0873], ["H", "4e", 0.2878, 0.1054, 0.389], ["H", "4e", 0.3538, 0.0411, 0.7362], ["H", "4e", 0.4752, 0.256, 0.5333], ["H", "4e", 0.4711, 0.5204, 0.3704], ["O", "4e", 0.3988, 0.0444, 0.3593], ["N", "4e", 0.107, 0.7247, 0.4774], ["N", "4e", 0.1271, 0.2033, 0.0602], ["N", "4e", 0.1511, 0.2061, 0.4496]], "relaxed_in": "r²SCAN+rVV10", "starting_structure": "a measured one from the Crystallography Open Database"}, "ground_state": {"method": "r²SCAN+rVV10", "program": "dft", "energy_above_hull_meV_per_atom": 235, "magnetic_order": "none"}, "notes_on_the_results": {"notes": ["By Löwdin's projections, N1's p orbital along the axis of Vzz holds 1.54 electrons, and the two across it 1.12 each on average; N2's p orbital along the axis of Vzz holds 1.44 electrons, and the two across it 1.15 each on average; N3's p orbital along the axis of Vzz holds 1.53 electrons, and the two across it 1.20 each on average. These counts move charge from anions to cations, so they compare only between sites with like neighbours, and to about 0.03 electron. In our tests such counts followed large changes of a gradient, but not always those of about 10%.", "Where the asymmetry is near 1, Vzz's sign and axis say little.", "The remaining notes are on the crystal's structure and ground state.", "Its volume ends 7% smaller than in the measured structure from which it began. The calculation leaves out thermal and zero-point expansion."]}, "run_times": {"this_property": ["r²SCAN+rVV10 single point with electric field gradients (76 atoms, 60 k-points): 16 s on 16 vCPUs (AMD EPYC).", "r²SCAN+rVV10 single point (76 atoms, 60 k-points): 45 s on 16 vCPUs (Intel Xeon).", "Together these used 16 vCPU-minutes."]}}